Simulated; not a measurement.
{"formula": "Sr3Ir2Sb4", "space_group": "C2/m", "property": "band gap", "method": {"name": "HSE06, without phonons or spin–orbit coupling, but for the values that name the coupling", "program": "dft", "known_error": "In our tests HSE06 closed several narrow gaps, of up to 0.3 eV, and an optical one of 0.75 eV. A zero can also be false where the real crystal has a lower symmetry."}, "values": {"band_gap_eV": 0.0, "band_gap_with_spin_orbit_eV": 0.0}, "structure": {"cell": {"a": 12.063, "b": 4.626, "c": 9.133, "beta": 108.08}, "sites": [["Sr", "2a", 0, 0, 0], ["Sr", "4i", 0.3813, 0, 0.3037], ["Ir", "4i", 0.299, 0, 0.6142], ["Sb", "4i", 0.1006, 0, 0.3907], ["Sb", "4i", 0.2943, 0, 0.904]], "relaxed_in": "r²SCAN+rVV10", "starting_structure": "a calculated one from the Alexandria database"}, "ground_state": {"method": "r²SCAN+rVV10", "program": "dft", "energy_above_hull_meV_per_atom": 118, "band_gap_eV": 0.0, "band_gap_with_spin_orbit_eV": 0.0, "magnetic_order": "none"}, "notes_on_the_results": {"notes": ["When HSE06 is made self-consistent with spin–orbit coupling, there is still no gap."]}, "run_times": {"this_property": ["HSE06 single point with band energies (9 atoms, 81 k-points, bands at 9 k-points): 36 s on 16 vCPUs (AMD EPYC).", "r²SCAN+SOC single point with band energies (9 atoms, 120 k-points, with a search for the band edges over many further k-points): 38 s on 16 vCPUs (AMD EPYC).", "HSE06+SOC single point with band energies (9 atoms, 81 k-points, bands at 5 k-points): 2.8 min on 32 vCPUs (AMD EPYC).", "r²SCAN single point (9 atoms, 36 k-points): 5 s on 4 vCPUs (AMD EPYC).", "r²SCAN single point (9 atoms, 450 k-points): 13 s on 16 vCPUs (AMD EPYC).", "r²SCAN single point with band energies (9 atoms, 200 k-points, bands at 282 k-points): 16 s on 16 vCPUs (AMD EPYC).", "Together these used 2.0 vCPU-hours."]}}